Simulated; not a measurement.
{"formula": "ScTiCo", "space_group": "P4/nmm", "property": "Bader charges", "method": {"name": "r²SCAN, with Bader's analysis of the density", "program": "our DFT code", "known_error": "In our tests on over 100 crystals, our DFT code's and VASP's mean charges of an element differed by 0.01 e in the median, and by about 0.3 e at most, in perchlorates, where our DFT code's match a calculation with all the electrons."}, "notes": ["A Bader charge is not an oxidation state: in a salt it's usually smaller, and in an alloy it also counts how the atoms share the space.", "Our own script averages the atoms' charges, and gives any maximum of the density on a bond between two like atoms of a non-metal or metalloid to those atoms.", "Electrons between the atoms, as in an electride, count as an atom's unless the density has a maximum there.", "The remaining notes are on the crystal's structure and ground state.", "r²SCAN puts the magnetic metals Cr, Fe and Co too low in energy beside many of their compounds, so one that has been made can seem unstable, most of all where that element is among its competing phases."], "values": {"mean_charges_e": {"Sc": 1.39, "Ti": 0.99, "Co": -2.37}, "mean_basin_volumes_Å3": {"Sc": 13.1, "Ti": 11.7, "Co": 26.2}}, "structure": {"origin_choice": 2, "cell": {"a": 4.127, "c": 5.992}, "sites": [["Sc", "2c", 0.25, 0.25, 0.3712], ["Ti", "2a", 0.75, 0.25, 0], ["Co", "2c", 0.25, 0.25, 0.7935]], "relaxed_in": "r²SCAN", "starting_structure": "a calculated one from the Alexandria database"}, "ground_state": {"method": "r²SCAN", "program": "our DFT code", "energy_above_hull_meV_per_atom": 140, "magnetic_order": "none"}, "notes_on_the_results": {"notes": ["The remaining notes are on the crystal's structure and ground state.", "Another structure of this formula, one from our own calculations in space group Pnma, lies 80 meV per atom below the crystal."]}, "run_times": {"this_property": ["Our DFT code, r²SCAN single point with Bader charges (6 atoms, 864 k-points): 31 s on 4 vCPUs (Intel Xeon)."]}}